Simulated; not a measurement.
{"formula": "GaWMoO6", "space_group": "Pc", "property": "phonon spectrum", "method": {"name": "harmonic phonons by finite displacements in r²SCAN+U", "program": "The DFT code for the forces and phonopy 4.13 for the interpolation, with our own scripts for the force constants and sums", "known_error": "In our tests of r²SCAN on magnetic insulators, mostly with a U, the highest optical frequency at Γ, without any longitudinal shift, was typically 1% from the measured one and at worst 35% (17 crystals), and the entropy, which lacks the spins' part, up to 22% too low (4)."}, "notes": ["The force constants are from frozen waves at 8 distinct wavevectors, on a superlattice that is at least 9 Å across.", "The LO–TO splitting is from Born charges and ε∞ found by perturbation theory with PBEsol+U, on the crystal as relaxed in PBEsol+U, with a U of 4.38 eV on Mo and 6.2 eV on W, so the longitudinal modes and the highest frequency are less sure than the rest.", "On a superlattice under 10 Å across the displacements may be off by 5% or more, since it has few of the long waves on which they rest.", "The sums over the modes are given whether or not the crystal survives to each temperature, and leave out anharmonicity, thermal expansion and the spins' part.", "An instability between the calculated wavevectors could be missed, as could a weak one to a uniform strain.", "The Debye temperature is that of a Debye spectrum with the same mean frequency, and can lie far from the usual one, which rests on the sound waves.", "The dispersion's lines are in the reciprocal axes of the conventional cell, and run from Γ up to the wave that doubles the primitive cell. A point with * is interpolated, which is least sure for the lowest branches, and can make a real mode imaginary. At ζ = 0 the longitudinal modes have their shift for that direction. On a superlattice under 10 Å across, a low mode with * can be off by half or more, as one was in our test of HfVGe.", "Wavevectors q are in the reciprocal axes of the conventional cell.", "The values leave out spin–orbit coupling.", "The remaining notes are on the crystal's structure and ground state.", "The gap in r²SCAN+U may be too narrow, but a U on Mo or W can also open a gap in a crystal that is really a metal.", "The magnetic orders were compared without spin–orbit coupling, which is strong on W, and can change which is lowest.", "r²SCAN+U can choose the wrong magnetic order, or give one to a crystal that really has none.", "With a U, an order of the d orbitals can distort a crystal far more than it really does."], "caution": "Some of these results are doubtful; see the notes after them.", "values": {"has_imaginary_modes": false, "highest_frequency_cm-1": 821, "optical_frequencies_at_gamma_cm-1": [102, 102, 130, 134, 145, 153, 212, 214, 218, 225, 234, 236, 240, 251, 254, 257, 272, 274, 290, 290, 298, 302, 305, 306, 360, 376, 379, 414, 432, 432, 459, 461, 478, 480, 491, 491, 507, 521, 538, 555, 559, 583, 610, 626, 645, 657, 674, 697, 713, 798, 821], "frequencies_at_zone_boundary_cm-1": {"q = (0, 0, 1/2)": [64, 64, 68, 68, 124, 124, 153, 153, 179, 179, 188, 188, 199, 199, 237, 237, 271, 271, 280, 280, 292, 292, 298, 298, 309, 309, 319, 319, 403, 403, 428, 428, 469, 469, 474, 474, 484, 484, 510, 510, 543, 543, 565, 565, 621, 621, 639, 639, 692, 692, 707, 707, 812, 812], "q = (1/2, 1/2, 1/2)": [70, 70, 99, 99, 115, 115, 137, 137, 186, 186, 220, 220, 239, 239, 246, 246, 272, 272, 277, 277, 289, 289, 297, 297, 315, 315, 318, 318, 376, 376, 404, 404, 435, 435, 477, 477, 481, 481, 490, 490, 516, 516, 541, 541, 572, 572, 641, 641, 685, 685, 766, 766, 805, 805], "q = (1/2, 1/2, 0)": [77, 80, 91, 91, 137, 138, 145, 150, 189, 197, 204, 204, 230, 231, 234, 234, 249, 249, 276, 286, 287, 290, 292, 294, 315, 318, 357, 359, 367, 370, 404, 410, 435, 437, 455, 461, 482, 498, 502, 505, 513, 515, 525, 540, 573, 574, 641, 641, 680, 688, 766, 768, 804, 805], "q = (0, 1/2, 0)": [102, 105, 123, 125, 140, 142, 153, 159, 169, 175, 179, 180, 210, 214, 242, 250, 262, 265, 271, 276, 289, 293, 298, 299, 309, 314, 326, 335, 384, 387, 399, 405, 449, 451, 480, 483, 494, 496, 516, 518, 534, 546, 569, 575, 602, 608, 621, 634, 686, 705, 748, 750, 804, 808], "q = (1/2, 0, 1/2)": [104, 104, 125, 125, 141, 141, 154, 154, 173, 173, 181, 181, 213, 213, 255, 255, 262, 262, 266, 266, 290, 290, 296, 296, 309, 309, 336, 336, 386, 386, 402, 402, 449, 449, 481, 481, 500, 500, 508, 508, 538, 538, 580, 580, 608, 608, 627, 627, 690, 690, 747, 747, 808, 808], "q = (1/2, 0, 0)": [106, 107, 125, 128, 137, 146, 147, 154, 171, 172, 192, 197, 208, 214, 237, 248, 252, 262, 263, 270, 272, 294, 295, 307, 316, 318, 340, 351, 366, 377, 397, 410, 449, 459, 474, 485, 497, 497, 514, 516, 530, 555, 558, 588, 597, 618, 630, 636, 664, 700, 752, 756, 794, 810], "q = (0, 1/2, 1/2)": [106, 106, 126, 126, 144, 144, 147, 147, 171, 171, 195, 195, 211, 211, 244, 244, 253, 253, 270, 270, 281, 281, 299, 299, 319, 319, 344, 344, 372, 372, 404, 404, 455, 455, 480, 480, 496, 496, 515, 515, 546, 546, 566, 566, 610, 610, 626, 626, 690, 690, 757, 757, 799, 799]}, "dispersion_cm-1": {"(ζ, 0, 0)": {"ζ = 0": [0, 0, 0, 102, 102, 130, 138, 145, 153, 212, 215, 218, 234, 236, 236, 251, 253, 254, 265, 272, 274, 290, 294, 298, 305, 306, 325, 360, 377, 414, 423, 432, 432, 461, 462, 480, 481, 491, 491, 507, 533, 538, 559, 582, 608, 626, 642, 657, 674, 697, 708, 741, 801, 821], "ζ = 1/4*": [61, 91, 97, 112, 126, 132, 147, 149, 178, 181, 186, 202, 202, 226, 243, 253, 255, 267, 273, 278, 282, 290, 295, 300, 305, 323, 330, 335, 373, 400, 407, 424, 448, 451, 471, 478, 490, 497, 503, 517, 531, 539, 560, 580, 603, 617, 637, 652, 664, 703, 733, 748, 798, 817], "ζ = 1/2": [106, 107, 125, 128, 137, 146, 147, 154, 171, 172, 192, 197, 208, 214, 237, 248, 252, 262, 263, 270, 272, 294, 295, 307, 316, 318, 340, 351, 366, 377, 397, 410, 449, 459, 474, 485, 497, 497, 514, 516, 530, 555, 558, 588, 597, 618, 630, 636, 664, 700, 752, 756, 794, 810]}, "(0, ζ, 0)": {"ζ = 0": [0, 0, 0, 102, 103, 130, 134, 150, 153, 214, 215, 218, 225, 234, 240, 248, 253, 257, 265, 274, 281, 290, 298, 298, 302, 305, 359, 367, 376, 379, 414, 432, 432, 459, 464, 478, 481, 491, 491, 515, 521, 552, 555, 583, 610, 616, 645, 656, 670, 695, 713, 765, 798, 821], "ζ = 1/4*": [65, 87, 104, 110, 116, 122, 140, 154, 173, 187, 193, 199, 210, 240, 244, 250, 259, 265, 270, 281, 285, 287, 289, 301, 304, 308, 340, 360, 376, 387, 403, 421, 437, 455, 470, 477, 489, 497, 511, 516, 530, 541, 563, 577, 599, 614, 627, 651, 686, 704, 715, 768, 798, 817], "ζ = 1/2": [102, 105, 123, 125, 140, 142, 153, 159, 169, 175, 179, 180, 210, 214, 242, 250, 262, 265, 271, 276, 289, 293, 298, 299, 309, 314, 326, 335, 384, 387, 399, 405, 449, 451, 480, 483, 494, 496, 516, 518, 534, 546, 569, 575, 602, 608, 621, 634, 686, 705, 748, 750, 804, 808]}, "(0, 0, ζ)": {"ζ = 0": [0, 0, 0, 102, 103, 130, 136, 145, 153, 212, 217, 218, 225, 234, 236, 240, 251, 254, 261, 272, 279, 290, 290, 302, 305, 306, 308, 360, 377, 414, 432, 432, 459, 461, 476, 478, 480, 491, 507, 518, 538, 547, 559, 568, 609, 626, 636, 657, 674, 696, 697, 717, 799, 821], "ζ = 1/4*": [35, 35, 65, 90, 91, 138, 145, 153, 160, 191, 205, 205, 210, 215, 236, 241, 261, 261, 276, 284, 286, 288, 289, 300, 302, 310, 310, 343, 390, 411, 430, 430, 462, 465, 476, 479, 480, 487, 508, 515, 540, 546, 561, 568, 613, 626, 637, 648, 682, 696, 701, 713, 804, 819], "ζ = 1/2": [64, 64, 68, 68, 124, 124, 153, 153, 179, 179, 188, 188, 199, 199, 237, 237, 271, 271, 280, 280, 292, 292, 298, 298, 309, 309, 319, 319, 403, 403, 428, 428, 469, 469, 474, 474, 484, 484, 510, 510, 543, 543, 565, 565, 621, 621, 639, 639, 692, 692, 707, 707, 812, 812]}}, "density_of_states": {"bin_width_cm-1": 50, "percent_of_modes": [0, 4, 9, 8, 7, 14, 8, 5, 5, 9, 8, 5, 6, 3, 2, 3, 3]}, "mean_frequency_cm-1": 384, "mean_frequency_by_element_cm-1": {"Ga": 224, "W": 179, "Mo": 243, "O": 468}, "debye_temperature_of_the_mean_frequency_K": 737, "widest_gap_cm-1": 22, "branch_groups": [{"branches": 52, "range_cm-1": [0, 772], "kinetic_energy_percent": {"O": 65, "Ga": 12, "Mo": 11, "W": 12}}, {"branches": 2, "range_cm-1": [794, 821], "kinetic_energy_percent": {"O": 98}}], "zero_point_energy_meV_per_atom": 71.4, "vibrational_free_energy_meV_per_atom": {"50 K": 71, "100 K": 70, "200 K": 63, "298 K": 48, "600 K": -31, "1000 K": -190}, "vibrational_entropy_J_per_K_mol_atoms": {"50 K": 0.8, "100 K": 3.6, "200 K": 10.8, "298 K": 17.3, "600 K": 32.0, "1000 K": 44.1}, "isochoric_heat_capacity_J_per_K_mol_atoms": {"50 K": 2.0, "100 K": 6.7, "200 K": 14.3, "298 K": 18.5, "600 K": 22.9, "1000 K": 24.2}, "isochoric_specific_heat_at_298_K_J_per_g_K": 0.373, "mean_on_site_force_constant_N_per_m": {"Ga": 242, "W": 502, "Mo": 424, "O": 236}, "rms_displacement_along_one_axis_at_298_K_Å": {"Ga": 0.063, "W": 0.053, "Mo": 0.055, "O": 0.071}, "rms_displacement_along_one_axis_at_0_K_Å": {"Ga": 0.036, "W": 0.026, "Mo": 0.031, "O": 0.052}, "rms_displacement_by_axis_at_298_K_Å": {"Ga": {"a": 0.065, "b": 0.065, "c": 0.06}, "W": {"a": 0.054, "b": 0.054, "c": 0.052}, "Mo": {"a": 0.056, "b": 0.055, "c": 0.057}, "O": {"a": 0.074, "b": 0.074, "c": 0.068}}}, "structure": {"cell": {"a": 4.598, "b": 4.6, "c": 10.345, "beta": 115.74}, "sites": [["Ga", "2a", 0, 0.2484, 0], ["W", "2a", 0.3285, 0.2532, 0.3336], ["Mo", "2a", 0.665, 0.247, 0.6641], ["O", "2a", 0.0444, 0.0411, 0.838], ["O", "2a", 0.2966, 0.4573, 0.4951], ["O", "2a", 0.3586, 0.0571, 0.1658], ["O", "2a", 0.6353, 0.4482, 0.8342], ["O", "2a", 0.7005, 0.0561, 0.4988], ["O", "2a", 0.9744, 0.4424, 0.1663]], "relaxed_in": "r²SCAN+U (U = 3 eV on W and 2.7 eV on Mo)", "starting_structure": "a calculated one from the Alexandria database"}, "ground_state": {"method": "r²SCAN+U", "program": "dft", "energy_above_hull_meV_per_atom": 39, "magnetic_order": "antiferromagnetic"}, "notes_on_the_results": {"notes": ["The optical frequencies at Γ are without the shift of the longitudinal modes, which takes none above the highest.", "The zone's boundary is listed only where a wave doubles the cell. The softest mode there has 49% of its kinetic energy on W, 21% on Mo, 16% on O and 14% on Ga. W moves furthest.", "The forces are those of its calculated antiferromagnetic order at 0 K.", "Its d or f orbitals are ordered, and how its modes split depends on which of their states the search found.", "The remaining notes are on the crystal's structure and ground state.", "The crystal's relaxation began in space group P4_2nm with 18 atoms in the primitive cell, and didn't keep that symmetry.", "A U works against bonds between atoms of Mo or W, and favours moments in their place. In this crystal, atoms of Mo or W have moments, and their polyhedra share edges or faces. Not all such neighbours really bond. But if these do, their moments, their couplings and the gap may be false, and a form with shorter bonds may be more stable. An oxide may also seem much more stable than it is: of 36 with such moments, the U lowered the energy above the hull in 28, and by over 100 meV per atom in 11."]}, "run_times": {"this_property": ["r²SCAN+U single point, 244 runs (spin-polarised): from 49 s (36 atoms, 64 k-points) to 4.8 min (72 atoms, 32 k-points) on 16 vCPUs, summing to 8.2 h.", "PBEsol+U single point, 3 runs (spin-polarised): from 25 s (36 atoms, 32 k-points) to 34 s (18 atoms, 196 k-points) on 16 vCPUs (AMD EPYC), summing to 86 s.", "PBEsol+U search for the lowest filling of the orbitals (36 atoms, 12 k-points, spin-polarised, light settings): 2.5 min on 4 vCPUs (AMD EPYC).", "PBEsol+U relaxation, 2 runs (36 atoms, spin-polarised): 77 s (96 k-points, 2 steps) and 80 s (32 k-points, 9 steps) on 16 vCPUs (AMD EPYC).", "PBEsol+U single point with band energies, 2 runs (18 atoms, 196 k-points, spin-polarised): 35 s (bands at 51 k-points) and 53 s (bands at 179 k-points) on 16 vCPUs (AMD EPYC).", "PBEsol+U DFPT permittivity and Born charges with their ground state (18 atoms, 72 k-points, further k-points of its own for the field's response, spin-polarised): 3.0 min on 16 vCPUs (AMD EPYC).", "phonopy, phonon spectrum and thermal properties from given force constants (18 atoms): 6 s on 4 vCPUs (AMD EPYC).", "phonopy, phonon density of states from given force constants (18 atoms): 3 s on 4 vCPUs (AMD EPYC).", "phonopy, phonon dispersion from given force constants (18 atoms): 2 s on 4 vCPUs (AMD EPYC).", "Together these used 134 vCPU-hours."]}}